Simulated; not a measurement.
{"formula": "Nb2Se3", "space_group": "C2/m", "property": "magnetic moments under pressure", "method": {"name": "r²SCAN, from cells of slightly less and more volume with the shape and atoms relaxed, at 0 K", "program": "dft", "known_error": "In our tests of r²SCAN on three strongly magnetic metals, the net moment's fall with pressure was within 12% of the measured one in two of them, but three times too small in YFe₂, and in 29 crystals whose d ln m/d ln V was 1 or more, another meta-GGA found no magnetic order in half, and typically differed by a factor of two in the rest."}, "caution": "The crystal's structure or ground state is in some doubt; see the notes after the results.", "values": {"log_moment_slope_with_log_volume": null, "hydrostatic_bulk_modulus_GPa": null}, "structure": {"cell": {"a": 14.25, "b": 3.464, "c": 10.039, "beta": 123.05}, "sites": [["Nb", "4i", 0.1645, 0, 0.3776], ["Nb", "4i", 0.2548, 0, 0.1289], ["Se", "4i", 0.0954, 0, 0.8298], ["Se", "4i", 0.3699, 0, 0.4609], ["Se", "4i", 0.3767, 0, 0.8468]], "relaxed_in": "r²SCAN", "starting_structure": "a calculated one from the Alexandria database"}, "ground_state": {"method": "r²SCAN", "program": "dft", "energy_above_hull_meV_per_atom": 38, "magnetic_order": "ferromagnetic", "kind_of_order_is_decided_in_this_method": false}, "notes_on_the_results": {"notes": ["Under pressure the cell's shape doesn't follow smoothly, so the numbers that follow may be far off, and don't count as results. With 2% less and more volume (steps of 0.02 in ln V), and the shape and atoms relaxed, in the same magnetic order, the pressure changes by +1.32 and −0.95 GPa, which is a bulk modulus of 56.8 GPa. Each 1% of volume changes a by 0.55%, b by 0.07% and c by 0.20%, and the angles too. The moments are too weak for a slope, at 0.031 μB per atom. From the squeezed cell to the stretched one, the integral of the spin density's size is 0.026, 0.031 and 0.034 μB per atom.", "The remaining notes are on the crystal's structure and ground state.", "The magnetic order is undecided, since the lowest states are too close to rank with confidence. DFT often gives a metal weak moments that the real one lacks, so this one's may not be real."]}, "run_times": {"this_property": ["r²SCAN relaxation in a fixed cell, 10 runs (10 atoms, 450 k-points, spin-polarised): from 43 s (3 steps) to 1.8 min (6 steps) on 16 vCPUs, summing to 13 min."]}}